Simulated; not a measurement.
{"formula": "CsRbNa2Cl4", "space_group": "P2/m", "property": "refractive index and optical absorption", "method": {"name": "r²SCAN+rVV10 by independent particles, moved to HSE06's gap, without excitons, local fields, phonons or spin–orbit coupling", "program": "dft", "known_error": "In our tests on 54 crystals with direct gaps over 1.2 eV, it missed the refractive index measured below the gap by 3% on average, while Abbe numbers were about a quarter too high, and absorption near the edge was often only half the measured."}, "notes": ["The onsets rest on HSE06's gap, which is too narrow in such halides, and leave out excitons, which lower a real edge and so take back part of that error. In our tests on five, that gap lay from 1.5 eV under the measured edge of absorption to 0.3 above it.", "The remaining notes are on the crystal's structure and ground state.", "The gap of a halide in r²SCAN+rVV10 is typically 25 to 35% too narrow, by our tests."], "structure": {"cell": {"a": 7.382, "b": 4.251, "c": 7.786, "beta": 108.37}, "sites": [["Cs", "1a", 0, 0, 0], ["Rb", "1e", 0.5, 0.5, 0], ["Na", "1f", 0, 0.5, 0.5], ["Na", "1g", 0.5, 0, 0.5], ["Cl", "2m", 0.2426, 0, 0.7056], ["Cl", "2n", 0.2741, 0.5, 0.3012]], "relaxed_in": "r²SCAN+rVV10", "starting_structure": "a calculated one from the Alexandria database"}, "values": {"refractive_index_at_long_wavelengths": 1.6, "electronic_permittivity": 2.55, "refractive_index_at_589_nm": 1.62, "refractive_index_at_589_nm_by_polarisation": {"along b": 1.61, "along a": 1.61, "perpendicular to the ab plane": 1.62}, "birefringence_at_long_wavelengths": 0.009, "birefringence_at_589_nm": 0.01, "abbe_number": 48, "onset_of_direct_absorption_at_1_per_μm_eV": 6.15, "onset_above_band_gap_eV": 0.08, "onset_of_direct_absorption_at_10_per_μm_eV": 6.98, "direct_absorption_at_589_nm_per_μm": 0, "efficiency_of_an_ideal_solar_cell_0.5_μm_thick_by_direct_absorption_percent": 0.0}, "ground_state": {"method": "r²SCAN+rVV10", "program": "dft", "energy_above_hull_meV_per_atom": 62, "magnetic_order": "none"}, "notes_on_the_results": {"notes": ["Every transition is moved up by 0.77 eV, which makes the least direct gap 6.07 eV, as in HSE06. That is also its band gap.", "The transition across r²SCAN+rVV10's least direct gap, at Γ, is allowed: its Kane energy 2|p|²/m is 2.13 eV, as a mean over polarisations. Another strong transition lies only 0.12 eV higher, and isn't counted.", "Some polarisation reaches 1 per μm at 6.08 eV, and at 6.21 eV all of them do, a spread of 0.13 eV. The first polarisation lies nearly perpendicular to the ab plane and the last along b, 90° apart.", "Up to 13 eV, the mean ε₂, smoothed by 0.1 eV, has peaks of 2.9 at 9.2 eV and 3.9 at 11.5 eV."]}, "run_times": {"this_property": ["HSE06 single point with band energies (8 atoms, 45 k-points, bands at 8 k-points): 12 s on 16 vCPUs (AMD EPYC).", "r²SCAN+rVV10 single point with independent-particle optics (8 atoms, 80 k-points, 74 bands, k·p interpolation between the k-points): 53 s on 4 vCPUs (Intel Xeon).", "r²SCAN+rVV10 single point with independent-particle optics (8 atoms, 80 k-points, 1 k-point for the optics, 24 empty bands): 29 s on 4 vCPUs (Intel Xeon).", "Together these used 8.7 vCPU-minutes."]}}